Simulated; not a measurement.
{"material": "amorphous SiO₂/largely crystalline HfO₂ with an oxide layer of 75% In and 25% Mg", "family": "dipole layers between amorphous silica and largely crystalline hafnia", "design": {"dopant": "Mg", "codopant": "In", "share": 75}, "added_cations_1e14_per_cm2": {"In": 5.44, "Mg": 1.81}, "method": "Learned potentials made this structure. NEP89 quenched the two films, and PET-MAD relaxed them, and then, with every mass set to 25 u, melted the middle of the stack at 5000 K, held it at 3200 K for 4.5 ps, cooled it to 1400 K in 9 ps and then to 100 K, and relaxed it. r²SCAN at 500 eV (PAW, Γ point, dipole correction) then relaxed it for up to 12 steps, towards 0.12 eV/Å. Atoms tagged 0 stayed where the potentials put them, and those tagged 2 moved as one body. The undoped stacks' and crystalline oxides' values were calculated beforehand in the DFT code, with the same PAW files. A threshold shift is the vacuum step of a blank, which is the same stack with a layer of HfO₂, less this stack's.", "check_against_measurements": "This method missed its check: for six elements, differences between mean shifts were 0.32 V off, where 0.25 was allowed and predicting no change gives 0.44. That supports a large change's direction, and not its size. The other quantities are unchecked. No measured shift was compared for In.", "limits": "There is no silicon channel, gate metal or fixed charge, and the layer was put at the interface by hand. The potentials have no explicit long-range electrostatics. PET-MAD's energies favour large dipoles more than r²SCAN's do, so it probably exaggerates differences between layers. The slab's free faces can set its gap. The melt's height is fixed by an assumed volume for each oxide, which the added thickness mostly repeats.", "note": "This is one small glass. Its step scatters from glass to glass by 0.6 to 1.2 V, depending on the layer, so only the mean of many is a prediction. A state's shares are as the DFT code divides it among the atoms, and another division would give other shares.", "zero_of_the_shifts": "The blank only adds HfO₂ to HfO₂, which should shift nothing, yet its vacuum step lies 0.26 ± 0.05 V from that of the stack with no layer, for an unknown cause. So the zero of these shifts is unsure by about that much, and those from the blank were mostly more negative than the measured ones.", "threshold_shift_of_all_cells_V": {"mean": -0.276, "standard_error": 0.065, "cells": 128, "mean_from_the_stack_with_no_layer": -0.012}, "r2SCAN": {"vacuum_step_hafnia_less_silica_eV": -1.666, "slab_gap_eV": 3.532, "highest_filled_state_shares": {"Si": 0.02, "O": 0.96, "Hf": 0.01, "In": 0.01, "Mg": 0.0}, "lowest_empty_state_shares": {"Si": 0.04, "O": 0.57, "Hf": 0.07, "In": 0.3, "Mg": 0.01}, "threshold_shift_V": -0.247, "largest_force_left_eV_per_angstrom": 0.098, "dopants": {"In": {"effective_coordination_number": 5.15, "oxygen_bond_angstrom": 2.149, "share_of_its_oxygens_on_Si": 0.54, "share_of_its_oxygens_on_Hf": 0.54}, "Mg": {"effective_coordination_number": 4.37, "oxygen_bond_angstrom": 2.032, "share_of_its_oxygens_on_Si": 0.44, "share_of_its_oxygens_on_Hf": 0.67}}, "Si_O_Si_bridges": 39, "oxygens_on_one_Si": 18, "O_O_bonds": 0}, "structure_from_the_learned_potentials": {"cell_angstrom": [10.5, 10.5, 29.0], "elements": "Si Si O O O O Si Si O Si Si Si O O Si O O O O O Si Si Si O Si Si O O Si Si O Si O O O O O Si Si O O O O O O O O O O O Si O Si O O O Si O O O Si O O O O O O O O Si Si O O O O O O O O Hf Hf O Hf Hf O O Hf O O Hf Hf O O O Hf O O O O O O O Hf O O Hf Hf Hf Hf O O Hf Hf O O O Hf Hf O O O O O O Hf O O Hf Hf O O O O Hf O O Hf O O O Hf O Hf O O O O In O In O Mg O In O O Mg In O O In O In", "tags": "0101000101110111110101010110000011101111000110111011010110100001100110101222221122222221122112121212111111122221122122211121221212122111112211111111111111111111111", "positions_angstrom": [[0.085, 1.847, 6.548], [0.944, 7.923, 9.459], [5.733, 1.923, 9.21], [1.674, 4.988, 10.825], [9.48, 2.924, 5.917], [9.494, 8.159, 6.488], [8.336, 3.964, 6.543], [0.81, 1.579, 12.716], [6.788, 7.422, 6.258], [2.614, 3.787, 11.324], [6.902, 0.939, 9.89], [5.594, 0.239, 12.654], [6.843, 3.628, 5.969], [5.198, 6.522, 12.134], [5.486, 7.923, 11.316], [4.4, 1.316, 12.658], [5.997, 4.532, 13.812], [0.136, 0.439, 11.797], [8.656, 5.58, 6.439], [7.022, 7.787, 10.857], [0.212, 9.227, 6.839], [0.054, 5.258, 10.653], [4.4, 2.756, 8.815], [8.706, 4.175, 14.8], [8.275, 7.118, 6.92], [7.863, 8.522, 9.701], [1.148, 8.683, 10.866], [4.267, 8.167, 5.476], [3.259, 9.254, 6.227], [3.869, 7.798, 8.595], [1.657, 8.867, 6.115], [5.261, 3.991, 6.23], [2.781, 7.938, 17.693], [3.269, 4.305, 12.778], [8.112, 9.422, 19.912], [4.216, 2.88, 5.605], [5.179, 9.223, 12.192], [2.052, 4.433, 16.412], [5.968, 6.132, 13.545], [3.653, 3.343, 10.149], [1.594, 2.156, 5.999], [10.28, 0.24, 6.352], [2.362, 7.375, 9.023], [4.645, 7.958, 9.963], [10.045, 2.386, 13.353], [8.092, 7.309, 8.54], [8.365, 1.645, 9.731], [1.781, 1.069, 13.93], [7.814, 1.909, 14.968], [3.715, 9.208, 7.797], [9.245, 2.64, 14.713], [9.149, 9.063, 10.558], [5.203, 6.975, 6.156], [10.152, 2.229, 16.001], [8.313, 3.641, 8.124], [2.566, 8.127, 13.215], [10.375, 9.371, 11.562], [0.012, 2.103, 8.149], [0.013, 6.582, 9.644], [4.516, 6.73, 7.595], [3.172, 1.799, 6.276], [5.078, 5.465, 5.53], [3.427, 1.845, 7.887], [4.996, 6.847, 14.642], [9.957, 3.861, 10.031], [3.462, 0.288, 5.719], [4.916, 3.97, 7.842], [5.157, 4.305, 18.476], [7.091, 9.913, 9.207], [9.313, 2.744, 9.018], [1.15, 8.312, 13.944], [0.502, 9.185, 8.457], [7.1, 2.701, 17.374], [4.282, 4.134, 21.711], [1.805, 2.379, 23.468], [4.614, 5.884, 23.522], [9.864, 2.376, 23.523], [1.806, 5.881, 23.469], [8.97, 6.67, 15.905], [9.394, 6.083, 17.818], [3.171, 9.38, 21.996], [7.054, 9.382, 23.467], [5.759, 7.63, 23.097], [0.508, 4.126, 23.098], [4.282, 0.632, 21.712], [1.754, 7.631, 21.51], [0.507, 7.627, 23.097], [8.033, 7.767, 17.885], [5.626, 9.452, 19.642], [0.51, 0.627, 23.098], [8.422, 9.38, 21.995], [0.893, 6.735, 14.47], [5.229, 7.353, 18.343], [9.534, 0.628, 21.71], [4.255, 2.47, 18.339], [7.004, 7.627, 21.51], [5.684, 2.294, 19.786], [1.805, 9.379, 23.468], [2.744, 0.752, 17.589], [7.056, 5.882, 23.47], [5.879, 9.213, 16.482], [2.995, 9.456, 19.774], [6.994, 3.927, 19.223], [2.952, 2.294, 19.86], [0.138, 0.467, 17.725], [1.609, 7.695, 19.385], [1.462, 4.351, 19.459], [3.171, 5.883, 21.996], [5.757, 0.63, 23.098], [4.613, 9.38, 23.522], [7.052, 2.379, 23.467], [6.736, 3.81, 15.564], [6.767, 0.62, 19.401], [9.865, 5.878, 23.52], [1.754, 4.13, 21.512], [8.234, 2.204, 19.794], [8.421, 2.377, 21.996], [8.422, 5.878, 21.995], [4.611, 2.383, 23.524], [10.313, 8.706, 13.067], [5.105, 2.413, 15.667], [7.753, 5.866, 19.699], [9.532, 4.126, 21.712], [8.878, 4.164, 18.116], [3.172, 2.382, 21.995], [7.004, 0.629, 21.511], [0.436, 2.519, 19.167], [5.756, 4.131, 23.099], [9.281, 2.167, 17.932], [7.002, 4.131, 21.512], [0.209, 7.713, 17.802], [1.754, 0.632, 21.511], [9.533, 7.629, 21.708], [4.334, 9.207, 18.083], [6.178, 0.09, 14.16], [7.396, 6.868, 13.779], [6.808, 7.738, 19.472], [0.693, 5.129, 16.968], [4.283, 7.632, 21.709], [9.864, 9.377, 23.522], [1.554, 0.635, 19.336], [2.789, 5.904, 19.854], [6.431, 0.704, 16.038], [5.263, 0.702, 17.837], [6.424, 5.488, 16.527], [2.138, 3.238, 15.353], [7.996, 0.387, 17.626], [9.377, 6.058, 13.947], [1.209, 9.139, 15.359], [9.447, 9.34, 18.261], [2.699, 3.869, 17.813], [4.54, 5.822, 17.374], [6.646, 0.729, 11.475], [3.637, 2.534, 14.05], [0.489, 9.419, 19.747], [0.224, 5.901, 19.521], [1.469, 7.29, 16.362], [3.144, 6.238, 13.763], [1.716, 2.506, 11.76], [3.005, 5.69, 15.948], [6.931, 7.468, 15.903], [9.865, 5.593, 12.047], [1.332, 0.72, 15.948]]}, "structure_after_r2SCAN": {"cell_angstrom": [10.5, 10.5, 29.0], "elements": "Si Si O O O O Si Si O Si Si Si O O Si O O O O O Si Si Si O Si Si O O Si Si O Si O O O O O Si Si O O O O O O O O O O O Si O Si O O O Si O O O Si O O O O O O O O Si Si O O O O O O O O Hf Hf O Hf Hf O O Hf O O Hf Hf O O O Hf O O O O O O O Hf O O Hf Hf Hf Hf O O Hf Hf O O O Hf Hf O O O O O O Hf O O Hf Hf O O O O Hf O O Hf O O O Hf O Hf O O O O In O In O Mg O In O O Mg In O O In O In", "tags": "0101000101110111110101010110000011101111000110111011010110100001100110101222221122222221122112121212111111122221122122211121221212122111112211111111111111111111111", "positions_angstrom": [[0.085, 1.847, 6.548], [0.928, 7.893, 9.414], [5.733, 1.923, 9.21], [1.652, 4.998, 10.826], [9.48, 2.924, 5.917], [9.494, 8.159, 6.488], [8.336, 3.964, 6.543], [0.798, 1.504, 12.564], [6.788, 7.422, 6.258], [2.584, 3.768, 11.271], [6.9, 0.92, 9.851], [5.565, 0.151, 12.562], [6.843, 3.628, 5.969], [5.162, 6.425, 12.037], [5.481, 7.852, 11.283], [4.37, 1.222, 12.529], [5.956, 4.384, 13.682], [0.111, 0.413, 11.606], [8.656, 5.58, 6.439], [7.018, 7.758, 10.844], [0.212, 9.227, 6.839], [0.043, 5.26, 10.574], [4.4, 2.756, 8.815], [8.683, 4.05, 14.674], [8.275, 7.118, 6.92], [7.828, 8.51, 9.675], [1.102, 8.581, 10.857], [4.267, 8.167, 5.476], [3.259, 9.254, 6.227], [3.869, 7.798, 8.595], [1.657, 8.867, 6.115], [5.261, 3.991, 6.23], [2.772, 7.717, 17.52], [3.231, 4.228, 12.733], [8.104, 9.206, 19.734], [4.216, 2.88, 5.605], [5.137, 9.132, 12.162], [2.006, 4.231, 16.256], [5.921, 5.986, 13.436], [3.652, 3.368, 10.122], [1.594, 2.156, 5.999], [10.28, 0.24, 6.352], [2.362, 7.375, 9.023], [4.662, 7.956, 9.935], [10.042, 2.319, 13.209], [8.092, 7.309, 8.54], [8.36, 1.636, 9.714], [1.747, 0.908, 13.745], [7.782, 1.775, 14.784], [3.715, 9.208, 7.797], [9.212, 2.512, 14.558], [9.118, 9.031, 10.514], [5.203, 6.975, 6.156], [10.102, 2.053, 15.84], [8.313, 3.641, 8.124], [2.564, 8.092, 13.138], [10.343, 9.337, 11.497], [0.012, 2.103, 8.149], [0.012, 6.533, 9.515], [4.516, 6.73, 7.595], [3.172, 1.799, 6.276], [5.078, 5.465, 5.53], [3.427, 1.845, 7.887], [4.952, 6.676, 14.552], [9.97, 3.834, 10.029], [3.462, 0.288, 5.719], [4.916, 3.97, 7.842], [5.152, 4.102, 18.268], [7.074, 9.897, 9.158], [9.313, 2.744, 9.018], [1.135, 8.262, 13.846], [0.502, 9.185, 8.457], [7.103, 2.499, 17.197], [4.267, 3.91, 21.531], [1.79, 2.154, 23.289], [4.599, 5.659, 23.343], [9.849, 2.152, 23.344], [1.79, 5.657, 23.29], [8.982, 6.579, 15.751], [9.363, 5.868, 17.651], [3.156, 9.156, 21.816], [7.039, 9.158, 23.288], [5.744, 7.405, 22.918], [0.492, 3.902, 22.919], [4.266, 0.407, 21.532], [1.739, 7.407, 21.33], [0.492, 7.403, 22.918], [8.019, 7.57, 17.733], [5.613, 9.233, 19.466], [0.495, 0.403, 22.919], [8.407, 9.155, 21.816], [0.882, 6.657, 14.301], [5.221, 7.151, 18.147], [9.519, 0.404, 21.531], [4.236, 2.273, 18.157], [6.989, 7.403, 21.331], [5.668, 2.096, 19.604], [1.79, 9.155, 23.289], [2.736, 0.574, 17.426], [7.041, 5.658, 23.29], [5.876, 9.05, 16.338], [2.989, 9.236, 19.598], [6.973, 3.717, 19.041], [2.94, 2.077, 19.689], [0.127, 0.288, 17.565], [1.601, 7.476, 19.212], [1.436, 4.133, 19.303], [3.155, 5.659, 21.816], [5.742, 0.406, 22.918], [4.598, 9.156, 23.343], [7.037, 2.155, 23.288], [6.713, 3.648, 15.408], [6.743, 0.407, 19.243], [9.85, 5.653, 23.341], [1.739, 3.906, 21.333], [8.212, 1.981, 19.62], [8.406, 2.153, 21.817], [8.406, 5.654, 21.816], [4.596, 2.159, 23.344], [10.29, 8.743, 13.028], [5.065, 2.273, 15.579], [7.742, 5.655, 19.518], [9.517, 3.902, 21.532], [8.868, 3.951, 17.956], [3.156, 2.158, 21.816], [6.989, 0.405, 21.332], [0.42, 2.31, 19.023], [5.741, 3.907, 22.92], [9.269, 1.964, 17.781], [6.986, 3.907, 21.333], [0.192, 7.49, 17.659], [1.739, 0.408, 21.331], [9.517, 7.405, 21.529], [4.323, 9.002, 17.912], [6.135, -0.013, 14.062], [7.346, 6.725, 13.658], [6.789, 7.526, 19.299], [0.638, 4.933, 16.756], [4.268, 7.408, 21.53], [9.849, 9.153, 23.343], [1.544, 0.431, 19.167], [2.776, 5.685, 19.677], [6.422, 0.558, 15.918], [5.247, 0.507, 17.691], [6.47, 5.324, 16.385], [2.1, 2.983, 15.25], [7.993, 0.188, 17.458], [9.348, 5.946, 13.835], [1.182, 9.022, 15.293], [9.447, 9.139, 18.072], [2.662, 3.682, 17.658], [4.526, 5.63, 17.176], [6.645, 0.646, 11.427], [3.624, 2.417, 13.928], [0.483, 9.211, 19.564], [0.203, 5.678, 19.34], [1.432, 7.112, 16.203], [3.095, 6.172, 13.633], [1.703, 2.461, 11.641], [2.964, 5.467, 15.769], [6.912, 7.321, 15.765], [9.796, 5.66, 11.917], [1.328, 0.612, 15.787]]}, "run_times": ["melt and quench of 2 cells with the learned potential PET-MAD, 64 runs (163 atoms): 2,043 to 5,865 s each on 4 vCPUs (AMD EPYC, Intel Xeon).", "r²SCAN relaxation, 128 runs (163 atoms): 87 to 713 s each on 16 vCPUs (AMD EPYC, Intel Xeon).", "HSE06 single point, 4 runs (163 atoms): 634 to 851 s each on 16 vCPUs (AMD EPYC, Intel Xeon)."]}